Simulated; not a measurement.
{"formula": "V3Co3Pt2", "space_group": "Pmmm", "property": "orbital make-up of the electronic states", "method": {"name": "r²SCAN, with Löwdin's projections of the states", "program": "our DFT code", "known_error": "In our tests on 61 crystals, our DFT code and VASP agreed within 0.05 eV on a centre and 1 point on a share nine times in ten, but another choice of orbitals often changes a share by 10 to 60% of itself, and typically moves a centre by 0.1 eV, or by 0.3 for an early metal's d and 0.7 for a metal's p."}, "notes": ["Our DFT code projects the states on free atoms' orbitals, made orthogonal by Löwdin's method, and our own script averages over energy, so counts and shares are approximate.", "A shell's centre is the mean energy of the middle 80% of its filled states, over all its element's atoms, and its marks are the means around their 10% and 90% points. Its count includes its share of the bonds, so a formally empty shell has one too.", "Energies are from the Fermi level, and states are counted down to −12 eV, or −17 for V 3d. A shell may have gaps between its marks, so its centre is a mean and needn't be a level. Weight in a distant band can pull a mark far out, and the centre too.", "Densities of states are of both spins, and are converged to about 5%, except beside narrow peaks and in dips. Those at the Fermi level are averaged over about 0.1 eV, so beside a steep edge they take in its tail.", "The rest of the states lies in shells that aren't named, such as most elements' outer s, or in no orbital, as between the atoms. Most metals' empty p shells aren't projected on, so their neighbours' counts and shares take in part of that weight.", "These states are calculated without spin–orbit coupling, which would split Pt 5d.", "The remaining notes are on the crystal's structure and ground state.", "r²SCAN puts the magnetic metals Cr, Fe and Co too low in energy beside many of their compounds, so one that has been made can seem unstable, most of all where that element is among its competing phases.", "r²SCAN can give a metal moments that are too large, or that the real one lacks, and can choose the wrong order."], "structure": {"cell": {"a": 3.735, "b": 3.696, "c": 7.427}, "sites": [["V", "1a", 0, 0, 0], ["V", "2s", 0.5, 0, 0.2575], ["Co", "1c", 0, 0, 0.5], ["Co", "1f", 0.5, 0.5, 0], ["Co", "1h", 0.5, 0.5, 0.5], ["Pt", "2r", 0, 0.5, 0.2555]], "relaxed_in": "r²SCAN", "starting_structure": "a calculated one from the Alexandria database"}, "values": {"filled_shells": {"V 3d": {"electrons_per_atom": 3.9, "centre_eV": -2.14, "lower_mark_eV": -5.2, "upper_mark_eV": -0.4}, "Co 3d": {"electrons_per_atom": 7.8, "centre_eV": -2.43, "lower_mark_eV": -4.7, "upper_mark_eV": -0.8}, "Pt 5d": {"electrons_per_atom": 8.9, "centre_eV": -4.52, "lower_mark_eV": -5.9, "upper_mark_eV": -1.9}}, "states_at_the_fermi_level_per_eV_per_atom": 0.76, "mean_states_per_eV_per_atom_in_ranges_from_the_fermi_level": {"−1.5 to 0 eV": 1.07, "−0.3 to 0 eV": 0.75, "0 to 0.3 eV": 0.81, "0 to 1.5 eV": 1.17}, "shares_at_the_fermi_level_percent": {"V 3d": 48, "Co 3d": 36, "Pt 5d": 8, "the rest": 8}, "states_at_the_fermi_level_per_eV_per_atom_of_its_element": {"V 3d": 0.98, "Co 3d": 0.73, "Pt 5d": 0.24}}, "ground_state": {"method": "r²SCAN", "program": "our DFT code", "energy_above_hull_meV_per_atom": 88, "magnetic_order": "ferrimagnetic"}, "notes_on_the_results": {"notes": ["Within 1.5 eV of the Fermi level the density of states, per eV and atom and averaged over about 0.1 eV, is highest (1.45) at the lower end of that range. Within 1.5 eV of the Fermi level it is lowest (0.74) at −0.20 eV."]}, "run_times": {"this_property": ["Our DFT code, r²SCAN single point with density of states (8 atoms, 500 k-points, 2,916-point k-mesh for the density of states, spin-polarised): 38 s on 16 vCPUs (AMD EPYC)."]}}